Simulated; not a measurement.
{"what": "the O 1s XPS line, atom by atom", "series": ["the O 1s line in this stack, by the atom's bonds and depth, with typical atoms of the commonest and the most unlike bondings", "the core lines of monoclinic HfO₂(001) between electrodes, by the electrode", "the O 1s line of O in each bonding at an interface, from that of the monoclinic HfO₂(001) there, by the stack"], "stack": "monoclinic HfO₂(001) between TaC(001) electrodes", "model": "The clean cell has 310 atoms and an area of 132 Å², with sides of 11.5 and 11.6 Å. It repeats the electrode and the oxide with no vacuum, so it's a shorted capacitor with two interfaces, whose outer planes of metal are 19.3 Å apart. The electrode is 5 atomic planes of rock-salt TaC(001). It's strained by +1.8% and +0.5% in the plane, to fit the oxide, which has r²SCAN's lattice. The oxide has its exact formula, with no further oxygen for the electrode. From interface 1 to 2, its planes of 10 cations have 13, 17, 20, 20, 20, 18 and 12 O atoms before, between and after them. The electrode has drawn O outwards, so that the oxide's outer layers are rebuilt and have O vacancies of their own. The learned potential PET-MAD annealed its faces from 2200 K, with springs that kept the electrode whole and the layers from mixing. r²SCAN took the lowest of 2 such stacks, tried 14 local disturbances on it (none of the last round lowered it by over 0.06 eV), and relaxed its atoms and period. It is one model, and a real interface has many structures. ", "method": "XPS binding energies by ΔSCF in VASP 6.6.1, with plane waves to 420 eV and PAW potentials, in the meta-GGA r²SCAN, the meta-GGA LAK and the GGA PBEsol, each self-consistent. A binding energy is the total energy with one core electron taken from one atom, less the ground state's, with the atoms held. The valence electrons relax about the hole. The hole is spherical and has no spin, and the other core electrons are frozen, so there are no multiplets, spin–orbit splittings, satellites or widths. The structures were relaxed beforehand in our DFT code's r²SCAN. The runs have the one k-point (¼, ¼, 0), 0.2 eV of Gaussian smearing and no spin. The electron goes to the Fermi level, so the cell stays neutral. The hole's periodic images are removed by this study's own model of a Gaussian charge between grounded plates, with the oxide's calculated optical permittivity. The metal's electrons screen the hole, partly on its own atom, whose gain is counted in the bands within about 1 eV of the Fermi level. Holes are made only in the metal and within about 5.5 Å of it, since in so small a cell a further one and its images can pull the oxide's conduction band down to the Fermi level. The PAW files are C, Hf_sv_GW, O and Ta_sv_GW. Where mixing didn't settle, a run went on by direct minimisation, and any error from FEXCP is that first try's.", "known_errors": "Against measurements, this study's HSE06 values (r²SCAN's at metals) were off on average by 0.32 eV (28.4%) in 55 shifts of atoms at interfaces or defects (with the right sign in 50 of the 51 of 0.3 eV or more), 0.33 eV (12.1%) in 16 shifts between layers (with the right sign in 16 of the 16 of 0.3 eV or more) and 0.42 eV (42% of a typical shift of 1 eV) in 38 lines counted from another element's or from a metal's Fermi level. Our marks are 25% with nine right signs in ten for each of the first two groups, and 0.5 eV for the third. By those, the first misses. Without GeO₂'s values, whose miss led us to change Ge's PAW file, the first group was 0.29 eV (26.6%) off, and the first misses. 49 more measured values have no calculated one. A measured peak's assignment to a bonding is itself often inferred, and some were measured on another shell, as Ga's and Ge's 3d. Of the shifts in the first two groups, O's 12 were 0.50 eV (32.1%) off. As a test of the frozen core, HSE06's shifts between gas molecules were set against all-electron ΔSCF in PySCF: O 1s was, on average over 15 shifts, 0.02 eV (1%) off. The oxide's binding energies include this model's interface dipole, and are probably too high: against 18 measurements, such stacks' barriers for electrons in our DFT code's HSE06 were 0.8 eV off on average (25%) with oxidised interfaces and 1.3 eV (42%) with stoichiometric ones, mostly too low. In r²SCAN, in two stacks on Ru, a 4 × 4 mesh of k-points lowered the metal's line by 0.12 to 0.13 eV, which can be most of a metal atom's shift, and six of the oxide's by up to 0.06 eV (6% of a shift of 1 eV). In four stacks, twice the area moved eight of the oxide's lines by −0.07 to +0.12 eV. It raised most those whose hole draws part of an electron into the oxide, as happens where the barrier is low. ", "conventions": "A shift is positive where the binding energy is higher, and counts from a layer's mean line in the clean stack: O 1s from that of the monoclinic HfO₂(001). A mean line is that of the layer's regular inner atoms, with their mean initial state and the mean screening of up to three of them. In the oxide they are those 3 to 5.5 Å from the metal, which screens them more than it would a thick film, and so unevenly that this zero is uncertain by a few tenths of an eV. A shift's initial-state part is that of the core's Kohn–Sham level in the ground state, and its final-state part is the rest, which comes from how the hole is screened. Each binding energy is calculated as a difference from the same line in a gas, and put on an absolute scale by the measured O 1s at 539.9 eV in H₂O (as given in Huang, J. Chem. Theory Comput., 20, 7990, 2024). A shift uses no measured value. Bader charges are our DFT code's, in r²SCAN, without the hole. Atoms keep their numbers in the clean stack. A depth counts from the plane that divides two layers, which an interface's own atoms can lie on either side of.", "mean_lines": [{"line": "O 1s", "layer": "monoclinic HfO₂(001)", "inner_atoms": 35, "of_which_a_hole_counts_in_the_mean": 3, "shift_eV": "the zero", "O 1s binding energy from the Fermi level, eV": {"r²SCAN": 531.59, "LAK": 531.61, "PBEsol": 531.56}, "standard_deviation_of_their_initial_state_shifts_in_PBEsol_eV": 0.29, "part of the line that is screening by the other layers, in the continuum model, eV": -0.23}], "atoms_with_a_hole": [{"atom": "O134", "place": "2.1 Å into the monoclinic HfO₂(001) from the electrode's outer plane at interface 1", "bonds_angstrom": {"Hf150": 2.016, "Hf143": 2.138, "Ta118": 2.202, "Hf144": 2.384}, "bader_charge": -1.39, "O 1s shift, eV": {"r²SCAN": -0.17, "LAK": -0.2, "PBEsol": -0.11}, "parts_of_PBEsol's_shift_eV": {"initial_state": 0.06, "final_state": -0.17}, "O 1s binding energy from the Fermi level, eV": {"r²SCAN": 531.42, "LAK": 531.41, "PBEsol": 531.46}, "its_gain_of_electrons_with_the_hole_in_r²SCAN": -0.01}, {"atom": "O140", "place": "2.4 Å into the monoclinic HfO₂(001) from the electrode's outer plane at interface 1", "bonds_angstrom": {"Hf141": 1.917, "Hf150": 1.96}, "bond_angles_degrees": [110], "bader_charge": -1.27, "O 1s shift, eV": {"r²SCAN": -0.94, "LAK": -0.92, "PBEsol": -0.89}, "parts_of_PBEsol's_shift_eV": {"initial_state": -0.76, "final_state": -0.13}, "O 1s binding energy from the Fermi level, eV": {"r²SCAN": 530.65, "LAK": 530.69, "PBEsol": 530.68}, "its_gain_of_electrons_with_the_hole_in_r²SCAN": 0.0}, {"atom": "O170", "place": "5.0 Å into the monoclinic HfO₂(001) from the electrode's outer plane at interface 1", "bonds_angstrom": {"Hf150": 2.069, "Hf180": 2.239, "Hf171": 2.268, "Hf141": 2.359}, "bader_charge": -1.39, "O 1s shift, eV": {"r²SCAN": 0.36, "LAK": 0.38, "PBEsol": 0.33}, "parts_of_PBEsol's_shift_eV": {"initial_state": 0.33, "final_state": 0.0}, "O 1s binding energy from the Fermi level, eV": {"r²SCAN": 531.95, "LAK": 531.99, "PBEsol": 531.89}, "its_gain_of_electrons_with_the_hole_in_r²SCAN": 0.0}, {"atom": "O272", "place": "5.4 Å into the monoclinic HfO₂(001) from the electrode's outer plane at interface 2", "bonds_angstrom": {"Hf293": 2.059, "Hf267": 2.099, "Hf263": 2.138}, "bond_angles_degrees": [97, 107, 153], "bader_charge": -1.35, "O 1s shift, eV": {"r²SCAN": -0.3, "LAK": -0.29, "PBEsol": -0.28}, "parts_of_PBEsol's_shift_eV": {"initial_state": -0.29, "final_state": 0.01}, "O 1s binding energy from the Fermi level, eV": {"r²SCAN": 531.29, "LAK": 531.32, "PBEsol": 531.29}, "its_gain_of_electrons_with_the_hole_in_r²SCAN": 0.0}, {"atom": "O280", "place": "4.7 Å into the monoclinic HfO₂(001) from the electrode's outer plane at interface 2", "bonds_angstrom": {"Hf270": 2.036, "Hf265": 2.088, "Hf300": 2.141}, "bond_angles_degrees": [104, 110, 111], "bader_charge": -1.32, "O 1s shift, eV": {"r²SCAN": -0.05, "LAK": -0.08, "PBEsol": -0.02}, "parts_of_PBEsol's_shift_eV": {"initial_state": -0.01, "final_state": -0.01}, "O 1s binding energy from the Fermi level, eV": {"r²SCAN": 531.54, "LAK": 531.53, "PBEsol": 531.54}, "its_gain_of_electrons_with_the_hole_in_r²SCAN": 0.01}, {"atom": "O303", "place": "2.1 Å into the monoclinic HfO₂(001) from the electrode's outer plane at interface 2", "bonds_angstrom": {"Hf297": 2.028, "Hf294": 2.045, "Ta19": 2.138}, "bond_angles_degrees": [100, 106, 154], "bader_charge": -1.34, "O 1s shift, eV": {"r²SCAN": -0.76, "LAK": -0.79, "PBEsol": -0.66}, "parts_of_PBEsol's_shift_eV": {"initial_state": -0.38, "final_state": -0.28}, "O 1s binding energy from the Fermi level, eV": {"r²SCAN": 530.83, "LAK": 530.82, "PBEsol": 530.9}, "its_gain_of_electrons_with_the_hole_in_r²SCAN": -0.01}], "agreement_of_the_functionals_on_those_shifts": {"margin": 0.1, "all methods": {"on_each_atom's_sign": {"agree": 5, "disagree": 0, "too_close_to_tell": 1}, "on_each_pair's_order": {"agree": 13, "disagree": 0, "too_close_to_tell": 2}}, "LAK against r²SCAN": {"on_each_atom's_sign": {"agree": 5, "disagree": 0, "too_close_to_tell": 1}, "on_each_pair's_order": {"agree": 14, "disagree": 0, "too_close_to_tell": 1}, "mean_difference": -0.00667, "mean_absolute_difference_as_percent_of_the_mean_size": 5.4, "mean_absolute_difference_in_changes_between_atoms_as_percent_of_their_mean_size": 5.0}, "PBEsol against r²SCAN": {"on_each_atom's_sign": {"agree": 5, "disagree": 0, "too_close_to_tell": 1}, "on_each_pair's_order": {"agree": 14, "disagree": 0, "too_close_to_tell": 1}, "mean_difference": 0.0383, "mean_absolute_difference_as_percent_of_the_mean_size": 11.2, "mean_absolute_difference_in_changes_between_atoms_as_percent_of_their_mean_size": 9.0}}, "PBEsol's initial-state shifts of all the O atoms, with no hole": [{"layer": "monoclinic HfO₂(001)", "bonded_to": "two Hf", "atoms": 3, "mean_eV": -0.67, "range_eV": [-0.76, -0.56]}, {"layer": "monoclinic HfO₂(001)", "bonded_to": "three Hf", "atoms": 51, "mean_eV": -0.06, "range_eV": [-0.65, 0.28]}, {"layer": "monoclinic HfO₂(001)", "bonded_to": "four Hf", "atoms": 43, "mean_eV": 0.33, "range_eV": [-0.12, 0.67]}, {"layer": "monoclinic HfO₂(001)", "bonded_to": "three Hf and one Ta", "atoms": 3, "mean_eV": 0.03, "range_eV": [-0.02, 0.06]}, {"layer": "monoclinic HfO₂(001)", "bonded_to": "two Hf and one Ta", "atoms": 20, "mean_eV": -0.31, "range_eV": [-0.55, -0.01]}], "median minutes for one hole on 32 CPUs, with each functional starting from the last one's orbitals": {"PBEsol": 15.4, "r²SCAN": 6.6, "LAK": 6.9}, "run_times": ["single points of the ground state in VASP, in PBEsol, then r²SCAN, then LAK (310 atoms): 1,476 s on 32 vCPUs (AMD EPYC).", "single points with a core hole in VASP, in PBEsol, then r²SCAN, then LAK, 6 runs (310 atoms): 1,354 to 2,529 s each on 32 vCPUs (AMD EPYC, Intel Xeon)."]}